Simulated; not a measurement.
{"formula": "CrMnAlC", "space_group": "P-3m1", "property": "relaxed structure and formation energy", "method": {"name": "r²SCAN", "program": "dft", "known_error": "On magnetic metals in our tests, it missed measured formation enthalpies by 0.08 eV per atom and volumes by 2% on average. Its competing phases and elements may have used any of our builds. Put on one zero, their energies agreed within 0.13 meV per atom in nine of ten, but about one magnetic run in fifty ended in another state."}, "notes": ["A learned potential took the relaxation's first steps, and DFT finished it. No distortion of lower symmetry was looked for, except any that an order of spins or orbitals brings, so the crystal may be unstable against one.", "The hull is built from a list of measured and predicted phases of these elements, in the same method. Most of those were relaxed by a learned potential and then loosely by DFT, which in a few left the potential's cell as it was.", "In our tests the cohesive energies of 22 transition metals missed by 0.4 eV per atom on average, and a compound carries its elements' errors in proportion.", "The states at the Fermi level are averaged over about 0.1 eV.", "A label such as C1 counts that element's sites, in the structure's order.", "Our list of phases has no other structure of this formula, so none was compared.", "r²SCAN puts the magnetic metals Cr, Fe and Co too low in energy beside many of their compounds, so one that has been made can seem unstable, most of all where that element is among its competing phases. In our tests, the formation energies of CoSb, Co₂P, Zr₂Co, HfCo₂, FeGe, FeSi and Cr₃Si lay about 0.1 to 0.2 eV per atom above measured ones, but those of Pt's alloys with Cr or Fe (CrPt₃, FePt, FePt₃ and Fe₃Pt) lay about as far below.", "r²SCAN can give a metal moments that are too large, or that the real one lacks, and can choose the wrong order."], "caution": "Some of these results are doubtful; see the notes after them.", "values": {"formation_energy_eV_per_atom": -0.152, "energy_above_hull_meV_per_atom": 16, "cohesive_energy_eV_per_atom": 4.63, "band_gap_eV": 0.0, "states_at_fermi_level_per_eV_per_atom": 0.41, "unenhanced_sommerfeld_coefficient_mJ_per_K2_per_mol_of_atoms": 0.96, "density_g_per_cm3": 5.48, "volume_Å3_per_atom": 11.06, "magnetic_order": "ferromagnetic", "kind_of_order_is_decided_in_this_method": false, "net_moment_μB_per_formula_unit": 2.61, "dimensions_of_bonding": 3, "is_polar": false, "nearest_neighbours_Å": {"Cr–C": 1.96, "Mn–C": 1.97, "Cr–Al": 2.62}, "neighbours": {"Cr": "3 C at 1.96 Å, 3 Al at 2.62 Å and 9 Cr (3 at 2.69 and 6 at 2.84 Å)", "Mn": "3 C at 1.97 Å, 3 Al at 2.68 Å and 9 Mn (3 at 2.74 and 6 at 2.84 Å)", "Al": "3 Cr at 2.62 Å, 3 Mn at 2.68 Å and 6 Al at 2.84 Å [anticuboctahedron]", "C1": "6 Cr at 1.96 Å [CCr₆ octahedron, angles 87 to 93°]", "C2": "6 Mn at 1.97 Å [CMn₆ octahedron]"}, "lowest_mixture_of_other_formulas": [{"formula": "Cr4Al", "space_group": "I4/m", "share_of_atoms": 0.312, "formation_energy_eV_per_atom": -0.113, "structure_is_from": "Alexandria"}, {"formula": "MnAl", "space_group": "P4/mmm", "share_of_atoms": 0.25, "formation_energy_eV_per_atom": -0.324, "structure_is_from": "the Materials Project"}, {"formula": "Mn2AlC", "space_group": "P6_3/mmc", "share_of_atoms": 0.25, "formation_energy_eV_per_atom": -0.203, "structure_is_by_analogy": true}, {"formula": "C", "share_of_atoms": 0.188}], "energy_above_that_mixture_meV_per_atom": 16}, "structure": {"cell": {"a": 2.84, "c": 12.664}, "sites": [["Cr", "2d", "1/3", "2/3", 0.0844], ["Mn", "2d", "1/3", "2/3", 0.4134], ["Al", "2d", "1/3", "2/3", 0.7539], ["C", "1a", 0, 0, 0], ["C", "1b", 0, 0, 0.5]], "relaxed_in": "r²SCAN", "before_relaxation": {"source": "a calculated one, made by putting other elements into a structure from the Materials Project or the Crystallography Open Database and relaxing it with the learned potential PET-OMat", "space_group": "P-3m1", "cell": {"a": 2.853, "c": 12.587}, "sites": [["Cr", "2d", "1/3", "2/3", 0.0849], ["Mn", "2d", "1/3", "2/3", 0.4158], ["Al", "2d", "1/3", "2/3", 0.7499], ["C", "1a", 0, 0, 0], ["C", "1b", 0, 0, 0.5]]}}, "notes_on_the_results": {"notes": ["Through its 3 C, Cr shares edges with 3 Cr, and corners with 9 Cr (Cr–C–Cr 93 to 180°). Through its 3 C, Mn shares edges with 3 Mn, and corners with 9 Mn (Mn–C–Mn 92 to 180°). That count leaves out Al.", "The formation energy is relative to antiferromagnetic bcc Cr, antiferromagnetic δ-Mn (lower in r²SCAN than its usual form), fcc Al and graphite.", "The magnetic order is undecided, since the lowest states are too close to rank with confidence."]}, "run_times": {"relaxation_and_ground_state": ["The learned potential PET-OMat, first guess at the structure, which DFT may not use (8 atoms): 11 s on 4 vCPUs (AMD EPYC).", "r²SCAN single point, 16 runs (8 atoms): from 8 s (441 k-points, spin-polarised, light settings) to 33 s (784 k-points, spin-polarised, light settings) on 4 vCPUs (AMD EPYC), summing to 4.8 min.", "r²SCAN single point, 18 runs (spin-polarised): from 8 s (16 atoms, 392 k-points, light settings) to 35 s (32 atoms, 192 k-points, light settings) on 16 vCPUs (AMD EPYC), summing to 4.7 min.", "r²SCAN relaxation, 11 runs (spin-polarised): from 11 s (8 atoms, 441 k-points, 6 steps) to 44 s (8 atoms, 441 k-points, 14 steps) on 16 vCPUs (AMD EPYC), summing to 4.6 min.", "r²SCAN single point with band energies (8 atoms, 1,296 k-points, bands at 231 k-points, spin-polarised): 23 s on 16 vCPUs (AMD EPYC).", "Together these used 2.9 vCPU-hours."]}}